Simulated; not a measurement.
{"formula": "C14H17N5O", "space_group": "P-1", "property": "band gap", "method": {"name": "HSE06, without phonons or spin–orbit coupling, but for the values that name the coupling", "program": "dft", "known_error": ""}, "notes": ["HSE06's band edges were sought on its k-mesh, at points where the ground state's bands lie at or near their edges, and where its own levels pointed to a narrower gap. So a place that symmetry doesn't fix is usually taken from those bands, and is only rough.", "Coordinates of k are in the reciprocal axes of the conventional cell."], "structure": {"cell": {"a": 5.201, "b": 7.623, "c": 16.221, "alpha": 89.79, "beta": 88.16, "gamma": 87.8}, "sites": [["C", "2i", 0.0191, 0.2471, 0.3522], ["C", "2i", 0.02, 0.7361, 0.4936], ["C", "2i", 0.1015, 0.213, 0.6694], ["C", "2i", 0.116, 0.6772, 0.3477], ["C", "2i", 0.1272, 0.7, 0.7982], ["C", "2i", 0.1433, 0.2656, 0.1652], ["C", "2i", 0.1408, 0.2619, 0.0713], ["C", "2i", 0.1462, 0.6925, 0.7068], ["C", "2i", 0.1728, 0.6536, 0.4284], ["C", "2i", 0.1946, 0.1594, 0.5202], ["C", "2i", 0.2549, 0.1338, 0.6037], ["C", "2i", 0.3356, 0.7572, 0.106], ["C", "2i", 0.3982, 0.2471, 0.9358], ["C", "2i", 0.4069, 0.2496, 0.0295], ["H", "2i", 0.0274, 0.1519, 0.0515], ["H", "2i", 0.0377, 0.3807, 0.0493], ["H", "2i", 0.2072, 0.1829, 0.3483], ["H", "2i", 0.2337, 0.6138, 0.2994], ["H", "2i", 0.2076, 0.5752, 0.8217], ["H", "2i", 0.2243, 0.1405, 0.1882], ["H", "2i", 0.2539, 0.8011, 0.8195], ["H", "2i", 0.2698, 0.3676, 0.1856], ["H", "2i", 0.2216, 0.8737, 0.0878], ["H", "2i", 0.2283, 0.6428, 0.089], ["H", "2i", 0.309, 0.0978, 0.4707], ["H", "2i", 0.2861, 0.3628, 0.915], ["H", "2i", 0.2912, 0.1344, 0.916], ["H", "2i", 0.3372, 0.5708, 0.4447], ["H", "2i", 0.3466, 0.7592, 0.173], ["H", "2i", 0.5121, 0.1313, 0.0509], ["H", "2i", 0.5181, 0.3611, 0.0488], ["O", "2i", 0.4088, 0.059, 0.7193], ["N", "2i", 0.1008, 0.7078, 0.5747], ["N", "2i", 0.1997, 0.1652, 0.7403], ["N", "2i", 0.33, 0.6233, 0.5881], ["N", "2i", 0.3564, 0.6144, 0.6672], ["N", "2i", 0.4439, 0.0386, 0.6358]], "relaxed_in": "r²SCAN+rVV10", "starting_structure": "a measured one from the Crystallography Open Database"}, "values": {"band_gap_eV": 3.13, "gap_type": "indirect", "valence_top_at": "near k = (0.12, −0.28, 0.2)", "conduction_bottom_at": "near k = (0.1, 0.22, 0.43)", "least_direct_gap_eV": 3.16, "least_direct_gap_at": "near k = (0.02, −0.28, 0.44)", "band_gap_with_spin_orbit_eV": 3.13}, "ground_state": {"method": "r²SCAN+rVV10", "program": "dft", "energy_above_hull_meV_per_atom": 278, "band_gap_eV": 2.42, "magnetic_order": "none"}, "notes_on_the_results": {"notes": ["Spin–orbit coupling doesn't change the gap in r²SCAN on this structure, and so is taken not to change HSE06's.", "The remaining notes are on the crystal's structure and ground state.", "Its volume ends 6% smaller than in the measured structure from which it began. The calculation leaves out thermal and zero-point expansion."]}, "run_times": {"this_property": ["HSE06 single point with band energies (74 atoms, 18 k-points, bands at 9 k-points): 89 s on 32 vCPUs (Intel Xeon).", "r²SCAN single point, 2 runs (74 atoms): 13 s (18 k-points) and 47 s (70 k-points) on 16 vCPUs (Intel Xeon).", "r²SCAN single point with band energies, 2 runs (74 atoms, 18 k-points): 32 s (bands at 68 k-points) and 43 s (bands at 52 k-points) on 16 vCPUs (Intel Xeon).", "r²SCAN+SOC single point with band energies (74 atoms, 18 k-points, with a search for the band edges over many further k-points): 55 s on 16 vCPUs (Intel Xeon).", "Together these used 98 vCPU-minutes.", "Of these, the runs added for a study of the band edges with spin–orbit coupling (methods run: r²SCAN, r²SCAN+SOC) used 51 vCPU-minutes.", "A calculation may also rest on runs that weren't added for it."]}}